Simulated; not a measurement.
{"formula": "CsUPo2", "space_group": "P6_3/mmc", "property": "electric field gradients and quadrupole couplings", "method": {"name": "r²SCAN+rVV10", "program": "dft", "known_error": "In our tests on 74 crystals, none a known magnet or with a U, 83 quadrupole couplings lay typically 10% from the measured ones, but small ones can be far off, and in four salts with nearly degenerate d orbitals Fe's Mössbauer splittings were mostly 1.6 to 3 times too large."}, "notes": ["The gradients are for atoms at rest. Vzz is the tensor's principal value of largest size. A coupling is the size of eQVzz/h, for the isotope's tabulated quadrupole moment Q (Stone, IAEA, INDC(NDS)-0833, 2021).", "Spin–orbit coupling is left out, which can move the gradients at and beside U and Po. In our tests it moved some heavy elements' by next to nothing, and Bi's in Bi₂Se₃ by over half.", "We haven't compared a gradient at Po with measurement, so the known error doesn't cover it.", "The gradients are those of the magnetic state, whose order, uneven filling of the orbitals or slight distortion can give a site a gradient or an asymmetry that the structure's symmetry forbids. Where it makes a site's atoms differ, the largest is given. An NQR line leaves out the hyperfine field of that order, which would split it.", "The remaining notes are on the crystal's structure and ground state.", "Nearly all the compounds of Po from which the hull is built are copies of like elements' compounds, so a missing competing phase is likelier than usual.", "A partly filled 5f shell has several states in r²SCAN, and a calculation can end in one that is up to 0.1 eV per atom above the lowest, with another gap and another ranking of the magnetic orders.", "The ground state's moments on uranium are the spins alone, without the orbital moments that spin–orbit coupling brings. The real moments on uranium, and their order, may be quite different, or they may vanish.", "Without spin–orbit coupling, the gap in r²SCAN+rVV10 of a compound of Pb, Bi or Po can be far wider than the real one, as it is in PbTe and Bi₂Te₃.", "With spin–orbit coupling a gap in r²SCAN+rVV10 is usually too narrow, so it needn't be nearer the real one than the gap without.", "r²SCAN+rVV10 can choose the wrong magnetic order, or give one to a crystal that really has none."], "caution": "The crystal's structure or ground state is in some doubt; see the notes after the results.", "values": {"sites": {"Cs": {"Vzz_1e21_V_per_m2": -8.25, "asymmetry": 0.0, "Vzz_axis": "along c", "isotope": "133Cs", "quadrupole_coupling_size_MHz": 0.685, "highest_NQR_line_MHz": 0.147}, "U": {"Vzz_1e21_V_per_m2": null}, "Po": {"Vzz_1e21_V_per_m2": 0.094, "asymmetry": 0.0}}}, "structure": {"cell": {"a": 4.734, "c": 18.113}, "sites": [["Cs", "2c", "1/3", "2/3", 0.25], ["U", "2a", 0, 0, 0], ["Po", "4f", "1/3", "2/3", 0.6001]], "relaxed_in": "r²SCAN+rVV10", "starting_structure": "a guess, made by putting other elements into another crystal's structure, with its cell estimated from like compounds, by learned potentials and a fit to DFT's volumes"}, "ground_state": {"method": "r²SCAN+rVV10", "program": "dft", "energy_above_hull_meV_per_atom": 0, "magnetic_order": "ferromagnetic", "kind_of_order_is_decided_in_this_method": false}, "notes_on_the_results": {"notes": ["In 10²¹ V/m², Vzz comes out as +0.47 (asymmetry 0.00) at U. That isn't given as a value, since the f shell may be partly filled, and this calculation can't be relied on for which of its orbitals are filled.", "The remaining notes are on the crystal's structure and ground state.", "The magnetic order is undecided, since the lowest states are too close to rank with confidence.", "The gap depends on the order: in r²SCAN+rVV10 and on the same k-points, another state, with opposed spins and no net moment, has a gap that is 0.07 eV wider.", "The magnetic order is in doubt, since the runs that ranked the orders may have filled the orbitals differently."]}, "run_times": {"this_property": ["r²SCAN+rVV10 single point with electric field gradients (8 atoms, 128 k-points, spin-polarised): 10 min on 4 vCPUs (Intel Xeon)."]}}